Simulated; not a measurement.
{"formula": "Ba3Nb6Si4O26", "space_group": "P-62m", "property": "lattice thermal conductivity", "of": {"temperature_K": 300}, "method": {"name": "harmonic phonons by finite displacements in r²SCAN", "program": "Our DFT code for the forces and phonopy 4.13 for the interpolation, with our own scripts for the force constants and sums", "known_error": "In our tests of r²SCAN, 11 of 136 crystals with a measured structure had an imaginary mode, and in 7 crystals whose lowest mode was at 20i to 73i cm⁻¹, VASP's lay within 9 cm⁻¹ of it."}, "notes": ["The remaining notes are on the crystal's structure and ground state.", "The gap in r²SCAN is typically 20 to 30% too narrow, by our tests."], "caution": "Some of these results are doubtful; see the notes after them.", "values": {"conductivity_W_per_m_K": null}, "structure": {"cell": {"a": 9.05, "c": 7.713}, "sites": [["Ba", "3f", 0.3978, 0, 0], ["Nb", "6i", 0.7619, 0, 0.2565], ["Si", "4h", "1/3", "2/3", 0.2924], ["O", "2d", "1/3", "2/3", 0.5], ["O", "3f", 0.7746, 0, 0], ["O", "3g", 0.7156, 0, 0.5], ["O", "6i", 0.1772, 0, 0.2703], ["O", "12l", 0.1837, 0.696, 0.2138]], "relaxed_in": "r²SCAN", "starting_structure": "a measured one from the Crystallography Open Database"}, "ground_state": {"method": "r²SCAN", "program": "our DFT code", "energy_above_hull_meV_per_atom": 0, "magnetic_order": "none"}, "notes_on_the_results": {"notes": ["No conductivity was calculated, since the Boltzmann equation needs every phonon to be real.", "There are imaginary modes at 2 of the 4 wavevectors that were calculated. The lowest calculated mode is 160i cm⁻¹ at Γ. It has 54% of its kinetic energy on Nb and 40% on O, and moves the atoms mostly along c. O moves furthest. So the crystal would distort at 0 K, unless zero-point motion prevents it. Heat can make such a structure stable, which harmonic phonons can't show."]}, "run_times": {"this_property": ["Our DFT code, r²SCAN single point (39 atoms, 48 k-points): 65 s on 4 vCPUs (AMD EPYC).", "Our DFT code, r²SCAN single point, 100 runs: from 24 s (39 atoms, 48 k-points) to 2.4 min (78 atoms, 24 k-points) on 16 vCPUs, summing to 83 min.", "Our DFT code, r²SCAN DFPT permittivity and Born charges with their ground state (39 atoms, 36 k-points, further k-points of its own for the field's response): 65 s on 16 vCPUs (AMD EPYC).", "phonopy, phonon spectrum and thermal properties from given force constants (39 atoms): 7 s on 4 vCPUs (AMD EPYC).", "phonopy, phonon density of states from given force constants (39 atoms): 3 s on 4 vCPUs (AMD EPYC).", "Together these used 22 vCPU-hours."]}}